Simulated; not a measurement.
{"material": "amorphous SiO₂/largely crystalline HfO₂ with an oxide layer of 50% Ce and 50% Zr", "family": "dipole layers between amorphous silica and largely crystalline hafnia", "design": {"dopant": "Ce", "codopant": "Zr", "share": 50}, "added_cations_1e14_per_cm2": {"Ce": 3.63, "Zr": 3.63}, "method": "Learned potentials made this structure. NEP89 quenched the two films, and PET-MAD relaxed them, and then, with every mass set to 25 u, melted the middle of the stack at 5000 K, held it at 3200 K for 4.5 ps, cooled it to 1400 K in 9 ps and then to 100 K, and relaxed it. r²SCAN at 500 eV (PAW, Γ point, dipole correction) then relaxed it for up to 12 steps, towards 0.12 eV/Å. Atoms tagged 0 stayed where the potentials put them, and those tagged 2 moved as one body. The undoped stacks' and crystalline oxides' values were calculated beforehand in the DFT code, with the same PAW files. A threshold shift is the vacuum step of a blank, which is the same stack with a layer of HfO₂, less this stack's.", "check_against_measurements": "This method missed its check: for six elements, differences between mean shifts were 0.32 V off, where 0.25 was allowed and predicting no change gives 0.44. That supports a large change's direction, and not its size. The other quantities are unchecked. No measured shift was compared for Ce. No measured shift was compared for Zr.", "limits": "There is no silicon channel, gate metal or fixed charge, and the layer was put at the interface by hand. The potentials have no explicit long-range electrostatics. PET-MAD's energies favour large dipoles more than r²SCAN's do, so it probably exaggerates differences between layers. The slab's free faces can set its gap. The melt's height is fixed by an assumed volume for each oxide, which the added thickness mostly repeats.", "note": "This is one small glass. Its step scatters from glass to glass by 0.6 to 1.2 V, depending on the layer, so only the mean of many is a prediction. A state's shares are as the DFT code divides it among the atoms, and another division would give other shares.", "zero_of_the_shifts": "The blank only adds HfO₂ to HfO₂, which should shift nothing, yet its vacuum step lies 0.26 ± 0.05 V from that of the stack with no layer, for an unknown cause. So the zero of these shifts is unsure by about that much, and those from the blank were mostly more negative than the measured ones.", "threshold_shift_of_all_cells_V": {"mean": -0.404, "standard_error": 0.06, "cells": 124, "mean_from_the_stack_with_no_layer": -0.144}, "r2SCAN": {"vacuum_step_hafnia_less_silica_eV": -0.814, "slab_gap_eV": 0.904, "highest_filled_state_shares": {"O": 0.94, "Si": 0.0, "Hf": 0.04, "Ce": 0.02, "Zr": 0.0}, "lowest_empty_state_shares": {"O": 0.03, "Si": 0.0, "Hf": 0.0, "Ce": 0.97, "Zr": 0.0}, "threshold_shift_V": -1.13, "largest_force_left_eV_per_angstrom": 0.068, "dopants": {"Ce": {"effective_coordination_number": 5.47, "oxygen_bond_angstrom": 2.256, "share_of_its_oxygens_on_Si": 0.35, "share_of_its_oxygens_on_Hf": 0.61}, "Zr": {"effective_coordination_number": 5.49, "oxygen_bond_angstrom": 2.069, "share_of_its_oxygens_on_Si": 0.2, "share_of_its_oxygens_on_Hf": 0.7}}, "Si_O_Si_bridges": 44, "oxygens_on_one_Si": 9, "O_O_bonds": 0}, "structure_from_the_learned_potentials": {"cell_angstrom": [10.5, 10.5, 29.0], "elements": "O O O O O Si Si O Si Si Si Si O O O O O O Si O O O Si O Si Si O Si Si O O O O O O Si O O O O Si O O O O Si Si Si O O O Si Si Si O O O O O O O Si O O O Si O O Si Si O O Hf Hf O Hf Hf O Hf O O O O O Hf O O O O Hf O O Hf Hf Hf Hf Hf O Hf O O Hf Hf O O O O O O O O Hf O O Hf O Hf O O O O O Hf O O Hf O O O O O Hf O O O O Hf O Hf O O O Hf O Ce O Ce Ce O Zr O O Zr Ce Zr O O O O O O O O O O O O Zr", "tags": "111000101010110100111100010011000101110011101011010100111101110001110000212121122211121111122121111122212111222222222221211111122122211121121222111111111111111111111111", "positions_angstrom": [[7.463, 0.712, 9.747], [1.281, 8.019, 9.456], [0.955, 5.64, 13.049], [3.056, 2.138, 5.14], [9.836, 2.84, 7.433], [6.588, 8.017, 8.39], [9.599, 8.198, 11.185], [6.633, 6.939, 7.186], [2.865, 8.246, 9.226], [5.746, 5.693, 6.698], [8.15, 4.018, 12.032], [9.728, 3.36, 5.879], [9.435, 9.539, 10.299], [7.306, 2.648, 11.684], [7.892, 8.933, 8.235], [0.218, 8.204, 12.39], [4.562, 0.267, 6.308], [6.863, 2.815, 7.373], [6.99, 6.872, 11.33], [8.116, 0.292, 15.51], [9.647, 3.63, 11.442], [6.636, 7.31, 9.819], [1.737, 2.535, 5.974], [1.404, 1.349, 7.05], [3.181, 6.99, 6.553], [0.7, 6.509, 9.686], [0.522, 5.616, 8.382], [4.098, 9.515, 7.174], [0.541, 7.068, 13.638], [5.45, 4.206, 13.993], [2.936, 9.624, 8.326], [5.341, 8.984, 8.063], [10.031, 4.957, 6.004], [9.617, 7.061, 14.388], [1.696, 6.51, 6.152], [0.416, 2.672, 11.03], [3.698, 8.268, 10.618], [3.753, 9.557, 18.517], [3.284, 7.019, 8.188], [5.412, 4.876, 8.059], [6.861, 4.148, 14.813], [0.41, 1.967, 9.553], [7.516, 5.34, 11.31], [1.871, 3.975, 6.743], [2.998, 4.069, 13.271], [6.883, 3.196, 5.778], [2.18, 5.076, 12.09], [3.943, 4.484, 14.601], [3.531, 8.483, 6.052], [0.662, 1.444, 12.062], [0.426, 2.668, 5.018], [4.105, 7.603, 12.091], [5.512, 3.273, 8.173], [0.095, 1.511, 8.006], [9.733, 6.86, 10.287], [8.163, 7.897, 11.984], [1.678, 5.756, 10.648], [3.419, 6.165, 12.234], [6.562, 4.777, 5.649], [5.438, 0.915, 11.61], [7.153, 2.63, 15.348], [8.538, 10.167, 9.072], [9.449, 0.382, 7.908], [4.343, 6.039, 5.973], [8.344, 2.953, 5.171], [6.464, 1.68, 10.638], [5.616, 2.694, 9.668], [5.693, 7.226, 12.173], [0.892, 5.282, 6.844], [4.426, 1.811, 5.931], [4.299, 2.592, 7.354], [5.72, 2.302, 5.083], [7.344, 1.735, 23.552], [0.084, 2.468, 19.736], [2.091, 0.591, 23.971], [0.216, 8.229, 19.871], [3.843, 1.742, 23.551], [5.798, 9.352, 20.419], [8.774, 1.866, 16.782], [2.088, 5.845, 23.979], [0.34, 2.995, 21.972], [9.091, 8.284, 23.92], [1.859, 6.958, 19.783], [5.172, 0.041, 15.879], [3.944, 2.885, 19.696], [5.595, 0.591, 23.974], [6.707, 5.167, 16.042], [0.554, 9.102, 18.062], [1.925, 9.482, 20.304], [7.256, 3.179, 19.842], [7.388, 0.703, 17.814], [0.338, 5.52, 22.164], [3.838, 6.995, 23.549], [2.089, 0.158, 18.45], [9.091, 9.652, 22.442], [5.433, 5.965, 17.457], [7.128, 7.512, 19.94], [5.262, 6.892, 19.522], [9.19, 5.288, 18.498], [9.056, 9.496, 20.371], [9.088, 5.843, 23.982], [0.34, 1.738, 23.552], [5.592, 9.656, 22.446], [5.875, 1.679, 19.794], [5.59, 5.847, 23.978], [9.189, 6.867, 19.836], [8.664, 1.658, 20.101], [1.924, 1.657, 19.901], [7.343, 0.27, 22.154], [5.59, 3.033, 23.926], [9.092, 3.03, 23.934], [2.09, 9.658, 22.442], [2.087, 8.286, 23.915], [0.34, 8.246, 21.962], [7.341, 6.992, 23.551], [0.34, 0.273, 22.156], [9.09, 4.402, 22.459], [7.35, 2.992, 21.973], [5.587, 8.287, 23.921], [3.44, 6.981, 17.715], [3.841, 8.247, 21.963], [7.232, 5.9, 18.536], [8.602, 8.884, 14.096], [2.437, 4.222, 20.199], [2.429, 10.214, 16.378], [7.319, 0.111, 19.72], [10.412, 9.653, 14.862], [7.345, 8.242, 21.964], [3.84, 5.519, 22.166], [8.538, 8.37, 16.172], [3.844, 0.273, 22.158], [5.591, 4.407, 22.456], [2.092, 3.032, 23.926], [3.95, 5.954, 15.307], [9.054, 4.236, 20.324], [5.573, 4.142, 20.391], [0.339, 6.994, 23.548], [3.437, 1.74, 17.932], [3.646, 8.084, 19.728], [9.089, 0.586, 23.972], [0.042, 6.401, 17.428], [7.343, 5.519, 22.165], [2.088, 4.405, 22.455], [3.842, 2.995, 21.969], [6.613, 0.858, 13.886], [3.454, 3.412, 15.709], [3.149, 1.748, 12.503], [2.176, 5.306, 18.29], [2.106, 1.192, 14.206], [10.5, 0.929, 13.985], [1.823, 3.498, 11.32], [4.568, 1.662, 13.991], [0.023, 8.139, 16.341], [3.723, 8.293, 15.548], [3.572, 1.358, 15.896], [4.241, 4.402, 18.207], [10.418, 1.367, 18.018], [1.518, 7.56, 14.871], [10.003, 2.281, 15.246], [3.763, 8.58, 13.332], [8.722, 0.158, 13.038], [8.193, 3.463, 17.966], [7.342, 8.825, 18.531], [5.606, 7.825, 16.558], [8.028, 4.323, 13.621], [6.667, 9.178, 14.263], [0.356, 4.027, 18.476], [6.854, 9.515, 16.642]]}, "structure_after_r2SCAN": {"cell_angstrom": [10.5, 10.5, 29.0], "elements": "O O O O O Si Si O Si Si Si Si O O O O O O Si O O O Si O Si Si O Si Si O O O O O O Si O O O O Si O O O O Si Si Si O O O Si Si Si O O O O O O O Si O O O Si O O Si Si O O Hf Hf O Hf Hf O Hf O O O O O Hf O O O O Hf O O Hf Hf Hf Hf Hf O Hf O O Hf Hf O O O O O O O O Hf O O Hf O Hf O O O O O Hf O O Hf O O O O O Hf O O O O Hf O Hf O O O Hf O Ce O Ce Ce O Zr O O Zr Ce Zr O O O O O O O O O O O O Zr", "tags": "111000101010110100111100010011000101110011101011010100111101110001110000212121122211121111122121111122212111222222222221211111122122211121121222111111111111111111111111", "positions_angstrom": [[7.428, 0.699, 9.687], [1.246, 8.021, 9.422], [0.872, 5.462, 12.994], [3.056, 2.138, 5.14], [9.836, 2.84, 7.433], [6.588, 8.017, 8.39], [9.499, 8.147, 11.128], [6.633, 6.939, 7.186], [2.839, 8.225, 9.229], [5.746, 5.693, 6.698], [8.037, 3.916, 12.011], [9.728, 3.36, 5.879], [9.395, 9.529, 10.3], [7.229, 2.527, 11.665], [7.892, 8.933, 8.235], [0.122, 8.061, 12.325], [4.562, 0.267, 6.308], [6.863, 2.815, 7.373], [6.871, 6.765, 11.276], [7.765, -0.108, 15.385], [9.53, 3.586, 11.396], [6.558, 7.25, 9.781], [1.737, 2.535, 5.974], [1.404, 1.349, 7.05], [3.181, 6.99, 6.553], [0.645, 6.524, 9.667], [0.522, 5.616, 8.382], [4.098, 9.515, 7.174], [0.328, 6.862, 13.53], [5.274, 3.837, 13.896], [2.936, 9.624, 8.326], [5.341, 8.984, 8.063], [10.031, 4.957, 6.004], [9.33, 6.782, 14.12], [1.696, 6.51, 6.152], [0.29, 2.614, 11.021], [3.605, 8.14, 10.659], [3.106, 9.031, 18.176], [3.284, 7.019, 8.188], [5.412, 4.876, 8.059], [6.679, 3.862, 14.74], [0.361, 1.905, 9.557], [7.415, 5.239, 11.283], [1.871, 3.975, 6.743], [2.808, 3.816, 13.219], [6.883, 3.196, 5.778], [2.086, 4.922, 12.012], [3.777, 4.099, 14.547], [3.531, 8.483, 6.052], [0.486, 1.4, 12.065], [0.426, 2.668, 5.018], [3.976, 7.355, 12.108], [5.512, 3.273, 8.173], [0.095, 1.511, 8.006], [9.64, 6.854, 10.178], [8.041, 7.814, 11.874], [1.567, 5.757, 10.662], [3.458, 5.822, 12.096], [6.562, 4.777, 5.649], [5.347, 0.819, 11.475], [6.978, 2.315, 15.188], [8.535, 10.166, 9.056], [9.449, 0.382, 7.908], [4.343, 6.039, 5.973], [8.344, 2.953, 5.171], [6.399, 1.623, 10.566], [5.584, 2.7, 9.662], [5.594, 7.09, 12.152], [0.892, 5.282, 6.844], [4.426, 1.811, 5.931], [4.299, 2.592, 7.354], [5.72, 2.302, 5.083], [6.775, 1.255, 23.367], [-0.459, 2.054, 19.646], [1.522, 0.112, 23.786], [-0.332, 7.78, 19.705], [3.274, 1.262, 23.366], [5.219, 8.914, 20.215], [8.414, 1.396, 16.677], [1.519, 5.365, 23.794], [-0.229, 2.515, 21.788], [8.522, 7.805, 23.736], [1.307, 6.513, 19.573], [4.638, -0.508, 15.9], [3.4, 2.447, 19.558], [5.026, 0.111, 23.79], [6.493, 4.829, 15.997], [0.03, 8.626, 17.88], [1.39, 9.043, 20.107], [6.708, 2.767, 19.659], [6.953, 0.248, 17.634], [-0.231, 5.04, 21.98], [3.269, 6.515, 23.364], [1.468, -0.21, 18.291], [8.522, 9.173, 22.258], [4.912, 5.516, 17.3], [6.604, 7.039, 19.762], [4.725, 6.481, 19.291], [8.635, 4.797, 18.273], [8.496, 9.016, 20.189], [8.519, 5.363, 23.797], [-0.229, 1.258, 23.367], [5.023, 9.176, 22.261], [5.357, 1.245, 19.559], [5.021, 5.367, 23.794], [8.666, 6.414, 19.56], [8.13, 1.21, 19.918], [1.389, 1.223, 19.781], [6.774, -0.21, 21.969], [5.021, 2.553, 23.741], [8.522, 2.55, 23.75], [1.521, 9.179, 22.258], [1.518, 7.806, 23.73], [-0.229, 7.766, 21.777], [6.772, 6.512, 23.366], [-0.229, -0.207, 21.972], [8.521, 3.922, 22.275], [6.781, 2.513, 21.788], [5.018, 7.808, 23.736], [2.915, 6.536, 17.549], [3.272, 7.767, 21.778], [6.647, 5.261, 18.555], [8.28, 8.626, 13.97], [1.837, 3.769, 20.026], [1.874, 9.967, 16.197], [6.773, -0.336, 19.543], [10.05, 9.296, 14.814], [6.776, 7.762, 21.78], [3.271, 5.039, 21.981], [8.059, 7.901, 15.939], [3.275, -0.207, 21.974], [5.022, 3.927, 22.272], [1.523, 2.553, 23.742], [3.754, 5.473, 15.372], [8.537, 3.774, 20.144], [4.998, 3.676, 20.226], [-0.23, 6.514, 23.364], [2.926, 1.314, 17.827], [3.095, 7.654, 19.518], [8.52, 0.106, 23.788], [-0.49, 5.874, 17.186], [6.774, 5.039, 21.98], [1.519, 3.926, 22.27], [3.273, 2.515, 21.784], [6.474, 0.662, 13.646], [3.287, 2.947, 15.558], [2.987, 1.586, 12.454], [1.624, 4.845, 18.117], [1.918, 0.846, 14.053], [10.338, 0.567, 13.936], [1.713, 3.421, 11.203], [4.359, 1.208, 13.896], [-0.476, 7.637, 16.206], [3.251, 8.045, 15.714], [3.229, 0.947, 15.832], [3.681, 3.968, 18.06], [10.005, 0.846, 17.93], [1.167, 7.239, 14.891], [9.753, 1.843, 15.203], [3.467, 8.156, 13.401], [8.554, -0.078, 12.936], [7.712, 2.95, 17.799], [6.816, 8.361, 18.349], [5.178, 7.412, 16.465], [7.869, 4.154, 13.602], [6.333, 9.043, 14.004], [-0.196, 3.539, 18.29], [6.435, 9.094, 16.458]]}, "run_times": ["melt and quench of 2 cells with the learned potential PET-MAD, 64 runs (168 atoms): 3,961 to 6,236 s each on 4 vCPUs (AMD EPYC, Intel Xeon).", "r²SCAN relaxation, 126 runs (168 atoms): 419 to 7,261 s each on 16 vCPUs (AMD EPYC, Intel Xeon).", "HSE06 single point, 4 runs (168 atoms): 572 to 2,660 s each on 16 vCPUs (AMD EPYC, Intel Xeon).", "r²SCAN relaxation, with no result as it passed its time limit: 21,604 s on 16 vCPUs (AMD EPYC)."]}